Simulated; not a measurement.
{"formula": "YSc4Hf", "space_group": "Amm2", "property": "relaxed structure and formation energy", "method": {"name": "r²SCAN", "program": "dft", "known_error": "On alloys and other crystals with few anions or none in our tests, it missed measured formation enthalpies by 0.05 eV per atom and volumes by 1.5% on average. Its competing phases and elements may have used any of our builds. Put on one zero, their energies agreed within 0.13 meV per atom in nine of ten, but about one magnetic run in fifty ended in another state."}, "notes": ["A learned potential took the relaxation's first steps, and DFT finished it. No distortion of lower symmetry was looked for, except any that an order of spins or orbitals brings, so the crystal may be unstable against one.", "The values with spin–orbit coupling rest on a further run, with no atom moved and the spins started along c. All the others leave it out.", "The hull is built from a list of measured and predicted phases of these elements, in the same method. Most of those were relaxed by a learned potential and then loosely by DFT, which in a few left the potential's cell as it was.", "In our tests the cohesive energies of 22 transition metals missed by 0.4 eV per atom on average, and a compound carries its elements' errors in proportion.", "The states at the Fermi level are averaged over about 0.1 eV.", "A label such as Sc1 counts that element's sites, in the structure's order.", "The formation energy is relative to hcp Y (ferromagnetic in r²SCAN, unlike the real metal; the moments lower that metal by about 40 meV per Y atom), hcp Sc (ferromagnetic in r²SCAN, unlike the real metal; the moments lower that metal by about 40 meV per Sc atom) and hcp Hf.", "Our list of phases has no other structure of this formula, so none was compared."], "caution": "Some of these results are doubtful; see the notes after them.", "structure": {"cell": {"a": 5.267, "b": 3.321, "c": 17.529}, "sites": [["Y", "2a", 0, 0, 0], ["Sc", "2a", 0, 0, 0.3271], ["Sc", "2a", 0, 0, 0.671], ["Sc", "2b", 0.5, 0, 0.5653], ["Sc", "2b", 0.5, 0, 0.8828], ["Hf", "2b", 0.5, 0, 0.2224]], "relaxed_in": "r²SCAN", "before_relaxation": {"source": "a calculated one from the Alexandria database", "space_group": "Amm2", "cell": {"a": 5.175, "b": 3.325, "c": 17.552}, "sites": [["Y", "2a", 0, 0, 0], ["Sc", "2a", 0, 0, 0.328], ["Sc", "2a", 0, 0, 0.6708], ["Sc", "2b", 0.5, 0, 0.5657], ["Sc", "2b", 0.5, 0, 0.8819], ["Hf", "2b", 0.5, 0, 0.2223]]}}, "values": {"formation_energy_eV_per_atom": 0.063, "energy_above_hull_meV_per_atom": 64, "cohesive_energy_eV_per_atom": 4.37, "band_gap_eV": 0.0, "states_at_fermi_level_per_eV_per_atom": 1.2, "unenhanced_sommerfeld_coefficient_mJ_per_K2_per_mol_of_atoms": 2.83, "density_g_per_cm3": 4.84, "volume_Å3_per_atom": 25.55, "magnetic_order": "ferromagnetic", "kind_of_order_is_decided_in_this_method": false, "net_moment_μB_per_formula_unit": 1.89, "formation_energy_with_spin_orbit_eV_per_atom": 0.061, "band_gap_with_spin_orbit_eV": 0.0, "states_at_fermi_level_with_spin_orbit_per_eV_per_atom": 1.19, "dimensions_of_bonding": 3, "is_polar": true, "nearest_neighbours_Å": {"Sc–Sc": 3.2, "Sc–Hf": 3.21, "Y–Sc": 3.32}, "neighbours": {"Y": "10 Sc at 3.32 to 3.46 Å and 2 Y at 3.32 Å [anticuboctahedron]", "Sc1": "8 Sc (2 at 3.20, 4 at 3.26 and 2 at 3.32 Å), 2 Hf at 3.21 Å and 2 Y at 3.46 Å [anticuboctahedron]", "Sc2": "6 Sc (2 at 3.20, 2 at 3.22 and 2 at 3.32 Å), 4 Hf at 3.24 Å and 2 Y at 3.43 Å [anticuboctahedron]", "Sc3": "2 Hf at 3.22 Å, 6 Sc (2 at 3.22, 2 at 3.32 and 2 at 3.60 Å) and 4 Y at 3.32 Å [anticuboctahedron]", "Sc4": "8 Sc (4 at 3.26, 2 at 3.32 and 2 at 3.60 Å), 2 Hf at 3.27 Å and 2 Y at 3.34 Å [anticuboctahedron]", "Hf": "10 Sc at 3.21 to 3.27 Å and 2 Hf at 3.32 Å [anticuboctahedron]"}, "lowest_mixture_of_other_formulas": [{"formula": "Sc", "share_of_atoms": 0.633}, {"formula": "ScHf5", "space_group": "P-62m", "share_of_atoms": 0.2, "formation_energy_eV_per_atom": -0.006, "structure_is_from": "the Materials Project"}, {"formula": "Y", "share_of_atoms": 0.167}], "energy_above_that_mixture_meV_per_atom": 64}, "notes_on_the_results": {"notes": ["The magnetic order is undecided, since the lowest states are too close to rank with confidence. DFT often gives a metal weak moments that the real one lacks, so this one's may not be real."]}, "run_times": {"relaxation_and_ground_state": ["The learned potential PET-MAD, first guess at the structure, which DFT may not use (6 atoms): 17 s on 4 vCPUs (AMD EPYC).", "r²SCAN single point, 12 runs (6 atoms): from 13 s (288 k-points, light settings) to 91 s (560 k-points, spin-polarised) on 4 vCPUs (AMD EPYC), summing to 8.3 min.", "r²SCAN single point, 2 runs (12 atoms, spin-polarised): 29 s (144 k-points, light settings) and 45 s (280 k-points) on 16 vCPUs (AMD EPYC).", "r²SCAN relaxation, 2 runs (6 atoms, 288 k-points): 12 s (4 steps) and 34 s (spin-polarised, 5 steps) on 16 vCPUs (AMD EPYC).", "r²SCAN single point with band energies (6 atoms, 560 k-points, bands at 239 k-points, spin-polarised): 41 s on 16 vCPUs (AMD EPYC).", "r²SCAN single point with density of states (6 atoms, 120 k-points, 960-point k-mesh for the density of states, spin-polarised): 25 s on 16 vCPUs (Intel Xeon).", "r²SCAN+SOC single point with density of states (6 atoms, 120 k-points, 960-point k-mesh for the density of states): 62 s on 16 vCPUs (Intel Xeon).", "Together these used 1.7 vCPU-hours."]}}